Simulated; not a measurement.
{"formula": "BaIn2Te2S2", "space_group": "Cccm", "property": "lattice thermal conductivity", "of": {"temperature_K": 600}, "method": {"name": "the phonons' Boltzmann equation with three-phonon, four-phonon and isotope scattering, and wave-like tunnelling between branches, on forces from r²SCAN+rVV10", "program": "The DFT code, phono3py 4.13 and FourPhonon 1.3, with our own scripts for the force constants", "known_error": "In our test of r²SCAN near 300 K on 7 crystals with such strongly damped phonons, it was typically a factor of 1.4 from the measured value, and mostly too low."}, "notes": ["Te and S are ordered here on sites with like surroundings, over which a real sample may mix them at random. The conductivity is the ordered model's. Scattering by disorder is left out, so the disordered alloy's may be several times lower, above all where it mixes unlike masses.", "The conductivity is a mean over directions, for the perfect lattice as it is at 0 K, whether or not that survives to this temperature.", "The force constants were fitted to the forces in 100 randomly displaced supercells, with Born charges found by perturbation theory with r²SCAN.", "The strongest bonds set the cubic forces' share, which says little of a loosely held atom.", "The carriers' medians are weighted by the heat that each mode carries, and that of the free path needn't be the product of the other two. These medians follow whichever modes still carry the heat, so more scattering can raise them.", "The carriers' speed along a direction is only its part that way, and the figures that name no direction are of the mean.", "Branches are counted from the lowest at each wavevector.", "The phonons' mesh has 450 wavevectors, and a listed mode's share of the heat is that of all its equivalent wavevectors together. The modes nearest Γ also stand for the longer waves that the mesh misses, so their shares, and those of the lowest frequencies, depend on the mesh. The four-phonon rates are sampled at random, so the lifetime and share of a mode that is scattered mostly that way can be far off.", "Tunnelling between branches is in the conductivity, and is left out of the shares of the heat and of the medians.", "Wavevectors q are in the reciprocal axes of the conventional cell.", "The values leave out spin–orbit coupling.", "The remaining notes are on the crystal's structure and ground state.", "The gap in r²SCAN+rVV10 is typically 20 to 30% too narrow, by our tests."], "caution": "Some of these results are doubtful; see the notes after them.", "structure": {"cell": {"a": 6.949, "b": 11.672, "c": 11.505}, "sites": [["Ba", "4a", 0, 0, 0.25], ["In", "8l", 0.015, 0.2716, 0], ["Te", "8k", 0.25, 0.25, 0.3182], ["S", "8l", 0.2159, 0.0892, 0]], "relaxed_in": "r²SCAN+rVV10", "starting_structure": "a calculated one, made by putting other elements into a structure from the Materials Project or the Crystallography Open Database and relaxing it with the learned potential PET-OMat"}, "values": {"conductivity_W_per_m_K": 0.71, "conductivity_by_axis_W_per_m_K": {"a": 1.0, "b": 0.58, "c": 0.51}, "isotopically_pure_conductivity_W_per_m_K": 0.71, "conductivity_in_100_nm_grains_W_per_m_K": 0.61, "conductivity_by_axis_within_one_100_nm_grain_W_per_m_K": {"a": 0.9, "b": 0.5, "c": 0.43}, "frequency_below_which_heat_is_carried_in_100_nm_grains_cm-1": {"50%": 35, "90%": 110}, "percent_of_heat_by_the_lowest_three_branches_in_100_nm_grains": 50, "lattice_thermal_diffusivity_mm2_per_s": 0.58, "isochoric_heat_capacity_MJ_per_m3_K": 1.23, "heat_carriers": {"median_free_path_nm": 10, "median_speed_km_per_s": 1.6, "median_lifetime_ps": 6.1, "percent_of_heat_capacity_that_carries_half_the_heat": 1.2}, "heat_carriers_along_the_best_direction": {"median_speed_km_per_s": 1.4, "median_lifetime_ps": 5.2, "percent_of_heat_capacity_that_carries_half_the_heat": 0.9}, "heat_carriers_along_the_worst_direction": {"median_speed_km_per_s": 1.2, "median_lifetime_ps": 7.7, "percent_of_heat_capacity_that_carries_half_the_heat": 0.42}, "frequency_below_which_heat_is_carried_cm-1": {"50%": 30, "90%": 100}, "percent_of_heat_by_frequency_cm-1": {"0 to 20": 26, "20 to 40": 35, "40 to 60": 17, "60 to 80": 5, "80 to 100": 7, "100 to 120": 3, "120 to 140": 0, "140 to 160": 1, "160 to 180": 2, "over 180": 3}, "percent_of_heat_by_branch": {"1": 17, "2": 22, "3": 17, "4": 2, "5": 3, "6": 2, "7 to 42": 37}, "modes_that_carry_the_most_heat": [{"branch": 3, "at": "q = (1/9, 0, 0)", "equivalent_wavevectors": 2, "frequency_cm-1": 21, "speed_km_per_s": 3.8, "lifetime_ps": 22, "percent_of_heat": 3.7}, {"branch": 3, "at": "q = (0, 1/5, 0)", "equivalent_wavevectors": 2, "frequency_cm-1": 17, "speed_km_per_s": 2.8, "lifetime_ps": 28, "percent_of_heat": 2.9}, {"branch": 3, "at": "q = (1/9, 1/5, 0)", "equivalent_wavevectors": 4, "frequency_cm-1": 25, "speed_km_per_s": 3.3, "lifetime_ps": 10, "percent_of_heat": 2.4}, {"branch": 2, "at": "q = (1/9, 0, 1/5)", "equivalent_wavevectors": 4, "frequency_cm-1": 16, "speed_km_per_s": 1.9, "lifetime_ps": 28, "percent_of_heat": 2.2}, {"branch": 3, "at": "q = (0, 0, 1/5)", "equivalent_wavevectors": 2, "frequency_cm-1": 18, "speed_km_per_s": 3.0, "lifetime_ps": 19, "percent_of_heat": 2.1}, {"branch": 2, "at": "q = (1/9, 1/5, 0)", "equivalent_wavevectors": 4, "frequency_cm-1": 15, "speed_km_per_s": 1.8, "lifetime_ps": 31, "percent_of_heat": 2.1}, {"branch": 2, "at": "q = (1/9, 0, 0)", "equivalent_wavevectors": 2, "frequency_cm-1": 10, "speed_km_per_s": 1.9, "lifetime_ps": 44, "percent_of_heat": 1.8}, {"branch": 2, "at": "q = (0, 0, 1/5)", "equivalent_wavevectors": 2, "frequency_cm-1": 11, "speed_km_per_s": 1.9, "lifetime_ps": 38, "percent_of_heat": 1.8}], "heat_capacity_weighted_anharmonic_linewidth_percent_of_frequency": 6.7, "cubic_forces_at_classical_thermal_displacements_percent_of_harmonic": 28, "four_phonon_percent_of_heat_carrying_phonons_scattering": 22, "tunnelling_percent_of_conductivity": 18}, "ground_state": {"method": "r²SCAN+rVV10", "program": "dft", "energy_above_hull_meV_per_atom": 46, "magnetic_order": "none"}, "notes_on_the_results": {"notes": ["The conductivity would be 25% higher without four-phonon scattering, and 1% lower in the relaxation-time approximation.", "Our own correction for the longest sound waves, which phono3py's mesh samples poorly, gives 10% of the conductivity.", "The grains' walls are taken to scatter every phonon. The conductivity in grains includes 0.13 W/(m K) of tunnelling, which was calculated again with the walls' scattering added to the modes' widths. The values by axis within one grain include tunnelling.", "Tunnelling isn't calculated again for the mean values without four-phonon scattering and with one isotope of each element, but is held at 0.13 W/(m K).", "By the fitted force constants, the lowest optical mode at Γ is 27 cm⁻¹, with 49% of its kinetic energy on Te and 43% on Ba; and the lowest mode of the waves that double the cell, at q = (1/2, 1/2, 0), is 19 cm⁻¹, with 40% of its kinetic energy on Te, 34% on Ba and 20% on In. Under 40 cm⁻¹ the fit can be off by tens of cm⁻¹, and can hide a weak instability. A mode can be low because its atoms are heavy, so these shares needn't show which atom is held most loosely.", "At 600 K its phonons are strongly damped. Heat then also shifts their frequencies, which is left out, and can change the value by a third or more.", "A separate calculation of its harmonic spectrum, by frozen waves, found no imaginary mode at its own wavevectors."]}, "run_times": {"this_property": ["Drawing of randomly displaced supercells: 2 s on 4 vCPUs (AMD EPYC).", "r²SCAN+rVV10 single point, 104 runs: from 10 s (42 atoms, 6 k-points) to 35 s (70 atoms, 2×2×2 k-mesh) on 16 vCPUs, summing to 31 min.", "r²SCAN DFPT permittivity and Born charges with their ground state (14 atoms, 32 k-points, further k-points of its own for the field's response): 57 s on 16 vCPUs (AMD EPYC).", "phono3py and FourPhonon, phonon Boltzmann transport with three-phonon scattering and randomly sampled four-phonon processes, after a fit of force constants to given forces (14 atoms, 450 three-phonon q-points): 2.4 min on 16 vCPUs (AMD EPYC).", "Together these used 9.3 vCPU-hours."]}}